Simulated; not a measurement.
{"formula": "PdPt", "space_group": "R-3m", "property": "Bader charges", "method": {"name": "r²SCAN, with Bader's analysis of the density", "program": "our DFT code", "known_error": "In our tests on over 100 crystals, our DFT code's and VASP's mean charges of an element differed by 0.01 e in the median, and by about 0.3 e at most, in perchlorates, where our DFT code's match a calculation with all the electrons."}, "notes": ["A Bader charge is not an oxidation state: in a salt it's usually smaller, and in an alloy it also counts how the atoms share the space.", "Our own script averages the atoms' charges, and gives any maximum of the density on a bond between two like atoms of a non-metal or metalloid to those atoms.", "Electrons between the atoms, as in an electride, count as an atom's unless the density has a maximum there.", "The values leave out spin–orbit coupling."], "values": {"mean_charges_e": {"Pd": 0.1, "Pt": -0.1}, "mean_basin_volumes_Å3": {"Pd": 14.1, "Pt": 16.0}}, "structure": {"cell": {"a": 2.763, "c": 13.669}, "sites": [["Pd", "3a", 0, 0, 0], ["Pt", "3b", 0, 0, 0.5]], "relaxed_in": "r²SCAN", "starting_structure": "a calculated one from the Materials Project"}, "ground_state": {"method": "r²SCAN", "program": "our DFT code", "energy_above_hull_meV_per_atom": 0, "magnetic_order": "none"}, "run_times": {"this_property": ["Our DFT code, r²SCAN single point with Bader charges (2 atoms, 6,912 k-points): 12 s on 4 vCPUs (AMD EPYC)."]}}